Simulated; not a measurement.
{"formula": "FeRh3Al4", "space_group": "P4/mmm", "property": "electric field gradients and quadrupole couplings", "method": {"name": "r²SCAN", "program": "dft", "known_error": "In our tests on 74 crystals, none a known magnet or with a U, 83 quadrupole couplings lay typically 10% from the measured ones, but small ones can be far off, and in four salts with nearly degenerate d orbitals Fe's Mössbauer splittings were mostly 1.6 to 3 times too large."}, "notes": ["The gradients are for atoms at rest. Vzz is the tensor's principal value of largest size. A coupling is the size of eQVzz/h, for the isotope's tabulated quadrupole moment Q (Stone, IAEA, INDC(NDS)-0833, 2021). A site's number counts its element's sites in the structure's order.", "The remaining notes are on the crystal's structure and ground state.", "r²SCAN puts the magnetic metals Cr, Fe and Co too low in energy beside many of their compounds, so one that has been made can seem unstable, most of all where that element is among its competing phases.", "r²SCAN can give a metal moments that are too large, or that the real one lacks, and can choose the wrong order."], "caution": "Some of these results are doubtful; see the notes after them.", "structure": {"cell": {"a": 2.939, "c": 11.983}, "sites": [["Fe", "1a", 0, 0, 0], ["Rh", "1b", 0, 0, 0.5], ["Rh", "2g", 0, 0, 0.2494], ["Al", "2h", 0.5, 0.5, 0.1201], ["Al", "2h", 0.5, 0.5, 0.3733]], "relaxed_in": "r²SCAN", "starting_structure": "a calculated one from the Alexandria database"}, "values": {"sites": {"Fe": {"Vzz_1e21_V_per_m2": -7.68, "asymmetry": 0.0}, "Rh1": {"Vzz_1e21_V_per_m2": 1.23, "asymmetry": 0.0}, "Rh2": {"Vzz_1e21_V_per_m2": 1.78, "asymmetry": 0.0}, "Al1": {"Vzz_1e21_V_per_m2": -0.37, "asymmetry": 0.94, "Vzz_axis": "along c", "isotope": "27Al", "quadrupole_coupling_size_MHz": 1.29, "highest_NQR_line_MHz": 0.346}, "Al2": {"Vzz_1e21_V_per_m2": 0.01}}}, "ground_state": {"method": "r²SCAN", "program": "dft", "energy_above_hull_meV_per_atom": 13, "magnetic_order": "ferrimagnetic", "kind_of_order_is_decided_in_this_method": false}, "notes_on_the_results": {"notes": ["At Al2, a coarser mesh of k-points changes the gradient by 61%.", "By Löwdin's projections, Al1's p orbital along the axis of Vzz holds 0.79 electrons, and the two across it 0.77 each on average; Al2's p orbital along the axis of Vzz holds 0.72 electrons, and the two across it 0.72 each on average. These counts move charge from anions to cations, so they compare only between sites with like neighbours, and to about 0.03 electron. In our tests an imbalance of under 0.2 electron followed the gradient poorly.", "At Fe, Rh1 and Rh2, a coarser mesh of k-points may change the gradient by up to a quarter, or by 0.04 × 10²¹ V/m² where it is small.", "At Al2 the asymmetry comes out as 0.76, with Vzz along c, and 27Al's coupling and highest NQR line as 0.051 and 0.014 MHz. Only Vzz is given as a value, and it shows only that the gradient is near zero, since in a metal so small a one may be mostly the k-mesh's noise.", "The gradients are those of the magnetic state, whose order, uneven filling of the orbitals or slight distortion can give a site a gradient or an asymmetry that the structure's symmetry forbids. Where it makes a site's atoms differ, the largest is given. Vzz runs from −7.68 to −0.73 at Fe, from +1.16 to +1.23 at Rh1 and from +1.62 to +1.78 at Rh2. An NQR line leaves out the hyperfine field of that order, which would split it.", "Where the asymmetry is near 1, Vzz's sign and axis say little.", "The remaining notes are on the crystal's structure and ground state.", "The magnetic order is undecided, since the lowest states are too close to rank with confidence."]}, "run_times": {"this_property": ["r²SCAN single point with electric field gradients, 2 runs (16 atoms, spin-polarised): 38 s (432 k-points) and 62 s (968 k-points) on 16 vCPUs (AMD EPYC).", "r²SCAN single point (16 atoms, 432 k-points, spin-polarised): 50 s on 16 vCPUs (AMD EPYC).", "Together these used 40 vCPU-minutes."]}}